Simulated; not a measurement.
{"formula": "C2H7O2N3", "space_group": "P-1", "property": "band gap", "method": {"name": "HSE06, without phonons or spin–orbit coupling, but for the values that name the coupling", "program": "dft", "known_error": "In our tests on crystals of molecules or rare-gas atoms, HSE06's gap was 2 to 4.6 eV narrower than our G₀W₀'s and 3.8 narrower than one measured band gap, though 0.3 above one edge of absorption."}, "notes": ["HSE06's band edges were sought on its k-mesh, at points where the ground state's bands lie at or near their edges, and where its own levels pointed to a narrower gap. So a place that symmetry doesn't fix is usually taken from those bands, and is only rough.", "Coordinates of k are in the reciprocal axes of the conventional cell."], "values": {"band_gap_eV": 5.05, "gap_type": "indirect", "valence_top_at": "near k = (0.47, 0.37, −0.23)", "conduction_bottom_at": "zone-boundary point k = (0.5, −0.5, 0)", "least_direct_gap_eV": 5.09, "least_direct_gap_at": "zone-boundary point k = (0.5, −0.5, 0)", "band_gap_with_spin_orbit_eV": 5.04}, "structure": {"cell": {"a": 4.235, "b": 6.258, "c": 8.407, "alpha": 106.53, "beta": 93.26, "gamma": 95.53}, "sites": [["C", "2i", 0.0546, 0.3334, 0.3093], ["C", "2i", 0.0997, 0.8782, 0.6607], ["H", "2i", 0.0077, 0.7803, 0.9493], ["H", "2i", 0.0764, 0.0077, 0.3476], ["H", "2i", 0.1117, 0.5422, 0.6844], ["H", "2i", 0.2006, 0.8342, 0.5399], ["H", "2i", 0.2557, 0.408, 0.4014], ["H", "2i", 0.2672, 0.4382, 0.1238], ["H", "2i", 0.3527, 0.1801, 0.1313], ["O", "2i", 0.3108, 0.7133, 0.098], ["O", "2i", 0.3968, 0.2602, 0.6724], ["N", "2i", 0.1765, 0.2871, 0.1421], ["N", "2i", 0.3446, 0.9854, 0.7954], ["N", "2i", 0.4719, 0.1767, 0.7868]], "relaxed_in": "r²SCAN+rVV10", "starting_structure": "a measured one from the Crystallography Open Database"}, "ground_state": {"method": "r²SCAN+rVV10", "program": "dft", "energy_above_hull_meV_per_atom": 371, "band_gap_eV": 3.97, "magnetic_order": "none"}, "notes_on_the_results": {"notes": ["At their nearest, the two edges' k-points lie 0.27 Å⁻¹ apart.", "The gap with spin–orbit coupling is HSE06's, less the 0.01 eV that the coupling takes from the gap in r²SCAN on this structure.", "The remaining notes are on the crystal's structure and ground state.", "Its volume ends 5% smaller than in the measured structure from which it began. The calculation leaves out thermal and zero-point expansion."]}, "run_times": {"this_property": ["HSE06 single point with band energies (28 atoms, 30 k-points, bands at 7 k-points): 13 s on 16 vCPUs (AMD EPYC).", "r²SCAN single point, 2 runs (28 atoms): 5 s (60 k-points) and 10 s (192 k-points) on 16 vCPUs (AMD EPYC).", "r²SCAN single point with band energies, 3 runs (28 atoms, 60 k-points): from 5 s (bands at 174 k-points) to 8 s (bands at 46 k-points) on 16 vCPUs (AMD EPYC), summing to 18 s.", "r²SCAN+SOC single point with band energies (28 atoms, 60 k-points, with a search for the band edges over many further k-points): 13 s on 16 vCPUs (AMD EPYC).", "Together these used 16 vCPU-minutes.", "Of these, the runs added for a study of the band edges with spin–orbit coupling (methods run: r²SCAN, r²SCAN+SOC) used 12 vCPU-minutes.", "A calculation may also rest on runs that weren't added for it."]}}